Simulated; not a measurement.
{"formula": "K3Ce2PuSe6", "space_group": "C2/m", "property": "effective masses", "method": {"name": "r²SCAN+rVV10 without spin–orbit coupling or phonons, as the bare bands' conductivity masses, averaged over each edge's carriers at 300 K", "program": "The DFT code and BoltzTraP2 26.3.1"}, "notes": ["A carrier's mass is the harmonic mean over directions.", "The distance to the next band is the least at one k-point, among the states within 0.1 eV of the edge.", "A density-of-states mass is that of one band with both spins which would hold as many carriers.", "The moments are held in their order, which a real crystal may have lost at 300 K. Another order, even of nearly the same energy, can halve or double a heavy mass.", "Values are capped at 50 mₑ. A heavier mass is only rough, and the interpolation's noise can make it far too light.", "In reality an actinide's 5f bands are much changed by spin–orbit coupling and by correlation, which are left out, so the figures for any edge that is made of them are only a rough guide.", "Coordinates of k are in the reciprocal axes of the conventional cell.", "The remaining notes are on the crystal's structure and ground state.", "r²SCAN leaves the 4f electron of trivalent Ce at the Fermi level, which can make an insulator a metal. A partly filled 4f shell has several states in r²SCAN, and a calculation can end in one that is up to 0.1 eV per atom above the lowest.", "A partly filled 5f shell has several states in r²SCAN, and a calculation can end in one that is up to 0.1 eV per atom above the lowest, with another gap and another ranking of the magnetic orders.", "r²SCAN puts the filled 5f levels of plutonium too high and the empty ones too low, so the real gap may be much wider than r²SCAN's.", "r²SCAN+rVV10 can choose the wrong magnetic order, or give one to a crystal that really has none."], "caution": "Some of these results are doubtful; see the notes after them.", "values": {"electron_mass_mₑ": "over 50", "electron_masses_by_direction_mₑ": {"along b": 29, "along a": "over 50", "normal to the ab plane": "over 50"}, "electron_density_of_states_mass_mₑ": 14, "effective_density_of_conduction_states_at_300_K_per_cm3": 1.4e+21, "conduction_bottom_at": "near k = (0, 0.5, 0)", "distance_to_the_next_conduction_band_of_its_spin_eV": 0.03, "distance_to_the_conduction_bottom_of_the_other_spin_eV": 0.79, "hole_mass_mₑ": "over 50", "hole_masses_by_direction_mₑ": {"along a": "over 50", "along b": "over 50", "normal to the ab plane": "over 50"}, "hole_density_of_states_mass_mₑ": 16, "effective_density_of_valence_states_at_300_K_per_cm3": 1.5e+21, "valence_top_at": "Γ", "distance_to_the_next_valence_band_of_its_spin_eV": 0.0, "distance_to_the_valence_top_of_the_other_spin_eV": 1.61}, "structure": {"cell": {"a": 7.535, "b": 13.013, "c": 7.934, "beta": 108.44}, "sites": [["K", "2a", 0, 0, 0], ["K", "4g", 0, 0.3323, 0], ["Ce", "4h", 0, 0.1665, 0.5], ["Pu", "2d", 0, 0.5, 0.5], ["Se", "4i", 0.2414, 0, 0.7129], ["Se", "8j", 0.2356, 0.3355, 0.7125]], "relaxed_in": "r²SCAN+rVV10", "starting_structure": "a calculated one from the Alexandria database"}, "ground_state": {"method": "r²SCAN+rVV10", "program": "dft", "energy_above_hull_meV_per_atom": 0, "magnetic_order": "ferromagnetic", "kind_of_order_is_decided_in_this_method": false}, "notes_on_the_results": {"notes": ["Electrons, whose edge lies at a point near k = (0, 0.5, 0): 28.7 mₑ along b, 71 along a and 200 normal to the ab plane, with a harmonic mean of 56. Their density-of-states mass, that of one band with both spins which would hold as many carriers as all their valleys do, is 14.3 mₑ. At the edge's own wavevector, the next band of its spin lies 0.11 eV higher. Among the states within 0.1 eV of the edge, that vertical distance falls to about 0.03 eV. The other spin's edge lies about 0.79 eV higher.", "The valence band comes within 0.02 eV of its top at a point near k = (0, 0.5, 0) too.", "Holes, whose edge lies at Γ: 52 mₑ along a, 72 along b and 2000 normal to the ab plane, with a harmonic mean of 89. Their band comes within 0.02 eV of that edge at a point near k = (0, 0.5, 0), where the gap counts as direct. Their density-of-states mass, that of one band with both spins which would hold as many carriers as all their valleys do, is 15.6 mₑ. At the edge's own wavevector, the next band of its spin lies 0.07 eV lower. Among the states within 0.1 eV of the edge, that vertical distance falls to zero. The other spin's edge lies about 1.61 eV lower.", "HSE06 puts the conduction bottom at zone-boundary point k = (0.5, 0.5, −0.5), so the electrons' masses may differ from these.", "The gap of these bands, 0.41 eV, is well under HSE06's, 2.41, so their edges may be other states than the real ones, or have other shapes.", "The conduction band may be cerium's 4f, which r²SCAN misplaces.", "The remaining notes are on the crystal's structure and ground state.", "The ground state's moments on plutonium are the spins alone, without the orbital moments that spin–orbit coupling brings. The real moments on plutonium, and their order, may be quite different, or they may vanish.", "The magnetic order is undecided, since the lowest states are too close to rank with confidence."], "on_the_method": {"known_error": "We have no test on magnets or on bands as narrow as its electrons' and holes', whose masses depend strongly on the functional, and whose real carriers often hop as small polarons."}}, "run_times": {"this_property": ["r²SCAN+rVV10 single point with band energies, 6 runs (12 atoms, 128 k-points, spin-polarised): from 76 s (bands at 1 k-point) to 15 min (bands at 53 k-points) on 16 vCPUs, summing to 28 min.", "BoltzTraP2, band interpolation and Boltzmann transport (12 atoms, 4 bands, 53 irreducible k-points): 5 s on 4 vCPUs (AMD EPYC).", "Together these used 7.4 vCPU-hours."]}}